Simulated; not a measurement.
{"formula": "Mg3HgS4", "space_group": "Pmn2_1", "property": "point defect", "of": {"defect": "Mg vacancy", "site": ["Mg", "4b", 0.2501, 0.6662, 0.0005]}, "method": {"name": "HSE06 supercell at one k-point, with the atoms held where r²SCAN left them after a search in PBEsol, and corrected for its size", "program": "VASP 6.6.1, with our DFT code for the band gap and the permittivities, and pydefect 0.10.1 for the correction", "known_error": "This sort of defect wasn't checked systematically, but donors' levels deeper than 0.1 eV were 0.3 eV from measured ones on average, and anion vacancies' 0.5 eV; it binds localised holes less deeply than our study in r²SCAN, by up to 2 eV in the widest gaps."}, "notes": ["Only the nearest neighbours are listed, so longer bonds may be left out.", "The remaining notes are on the crystal's structure and ground state.", "The gap in r²SCAN is typically 20 to 30% too narrow, by our tests."], "caution": "Some of these results are doubtful; see the notes after them.", "structure": {"cell": {"a": 8.114, "b": 7.025, "c": 6.585}, "sites": [["Mg", "2a", 0, 0.1684, 0], ["Mg", "4b", 0.2501, 0.6662, 0.0005], ["Hg", "2a", 0, 0.8333, 0.4975], ["S", "2a", 0, 0.1791, 0.6277], ["S", "2a", 0, 0.8351, 0.1064], ["S", "4b", 0.2413, 0.3389, 0.1282]], "relaxed_in": "r²SCAN", "starting_structure": "a calculated one from the Alexandria database"}, "values": {"host_band_gap_eV": 3.22, "stable_charges": [4, 2, 0, -2], "further_charges_may_be_stable": true, "transition_levels": [{"charges": "+4/+2", "above_valence_band_eV": 0.27, "below_conduction_band_eV": 2.95}, {"charges": "+2/0", "above_valence_band_eV": 1.26, "below_conduction_band_eV": 1.96}, {"charges": "0/-2", "above_valence_band_eV": 1.57, "below_conduction_band_eV": 1.66}]}, "ground_state": {"method": "r²SCAN", "program": "our DFT code", "energy_above_hull_meV_per_atom": 29, "magnetic_order": "none"}, "notes_on_the_results": {"notes": ["Charges from +4 to −2 were calculated, in a supercell of 48 atoms whose images lie 9.6 Å apart. There, at one mean-value k-point, away from Γ, VASP relaxed 53 defect structures with PBEsol, and then, with r²SCAN, the best at each charge that the defect held. A relaxation stops, often at its first step in the second functional, once it is predicted to gain under 4 meV more in the first or 8 meV in the second, and that gain is counted. One that runs out of steps may have up to 50 meV left. The size correction (after Kumagai and Oba) uses a static permittivity of 8.0 to 8.7 by axis. Of two sites it is on the one that is lowest at a charge of −2, by 0.01 eV in PBEsol. Its other charges were started only there, and on another site its levels may differ.", "VASP then ran HSE06 on eight of the defect's structures and on the perfect cell, with the atoms held. Those are the states that were stable in r²SCAN or might become so, and the hybrid hasn't tested any other charge. The valence-band top is the perfect cell's highest level, moved by r²SCAN's step from its k-point to the true top, and the gap of 3.2 eV is HSE06's by our DFT code. These values leave out spin–orbit coupling, which hardly changes the ground state's gap.", "A hybrid can put a charge's structures and spins in another order than r²SCAN does, and tends to favour bonds between anions. So any other one that r²SCAN had relaxed was to be repeated too, if by r²SCAN's differences of energy it would come within 0.2 eV of being stable in HSE06, or within 0.8 eV where it has more such bonds than r²SCAN's choice. That added two runs, at a charge of +4 and +3. For the charge of +4, another structure lies 0.13 eV below the first one that HSE06 ran, and takes its place. r²SCAN had put it about as low as its own choice.", "As the Fermi level rises through the gap, the defect's charge goes from +4 to +2, then 0, then −2. (+4/+2) lies 0.27 eV above the valence-band top and 2.95 eV below the conduction-band bottom. It takes more than one electron at once, but there the charge +3 lies 0.01 eV higher, so near that a negative U isn't shown. (+2/0) lies 1.26 eV above the valence-band top and 1.96 eV below the conduction-band bottom. It takes more than one electron at once (negative U), and there the charge +1 lies 0.34 eV higher. (0/−2) lies 1.57 eV above the valence-band top and 1.66 eV below the conduction-band bottom. It takes more than one electron at once (negative U), and there the charge −1 lies 0.27 eV higher.", "Counting from the valence-band top, the study from r²SCAN's energies, in the same gap, has (+3/+2) at 0.32 eV; (+2/−1) unsettled at 1.19 eV; (−1/−2) at 1.77 eV. That study's energy at a charge of −1 isn't plain r²SCAN's, whose self-interaction tends to spread a carrier. The trapped hole's energy is taken from its orbital, as calculated in the same structure without that carrier.", "At a charge of −2, its 4 nearest S (at first 2.45 Å away) move about 0.05 Å inwards. At a charge of 0, one S atom nearby moves 1.0 Å, and then has 1 S at 2.10 Å and 1 Mg at 2.51 Å, while one other S atom moves 0.9 Å. At a charge of +2, one S atom nearby moves 2.3 Å, into the empty site, and then has 2 S at 2.09 Å. At a charge of +4, one S atom nearby moves 2.2 Å, into the empty site, and then has 2 S at 2.00 to 2.10 Å, while one other S atom moves 2.0 Å towards the site, and 4 atoms have between them formed 3 S–S bonds of 2.00 to 2.11 Å.", "With self-interaction taken out, the study in r²SCAN traps a hole 1.77 eV from the valence-band top, at a charge of −1. Methods can differ by half an eV or more on such a carrier, even on one structure.", "At a charge of +4, +2 and 0 at least one starting structure didn't settle, or rearranged the whole cell, and is left out. At a charge of 0 or above, the vacancy's holes can bond the anions around it in many ways. So further starting structures brought those anions together, or moved one towards the empty site. The most promising new structures, if any, were also relaxed in r²SCAN, and count where it finds them clearly lower. A still lower one isn't ruled out. That near the valence-band top, and at so high a charge, (+4/+2) may not lie in the gap at all, given the error of the correction for the cell's size.", "In the study in r²SCAN, the last hole at a charge of +4 is bound hardly more deeply, if at all, than one that traps itself in the perfect crystal, which gains 0.28 eV with its self-interaction avoided. So it may belong or pass to the host, and that charge may not be stable. HSE06 often makes so wide a gap too narrow, by a few tenths of an eV or, in the widest, by over 2 eV, so levels may lie further from one edge or both than is given, and one just inside the true gap may be missed."]}, "run_times": {"this_property": ["Our DFT code, r²SCAN single point (16 atoms, 36 k-points): 15 s on 4 vCPUs (AMD EPYC).", "Our DFT code, HSE06 single point (16 atoms, 36 k-points): 96 s on 16 vCPUs (AMD EPYC).", "Our DFT code, r²SCAN single point with band energies (16 atoms, 54 k-points, bands at 4 k-points): 17 s on 4 vCPUs (AMD EPYC).", "Our DFT code, r²SCAN DFPT Γ-point phonons, permittivity and Born charges with their ground state (16 atoms, 48 k-points, further k-points of its own for the field's response): 66 s on 16 vCPUs (AMD EPYC).", "pydefect, finite-size charge corrections, 66 runs: 2 to 3 s each on 4 vCPUs, summing to 2.4 min.", "Its runs, timed or not, include those on the perfect crystal, and the semilocal search for the defect's structures."]}}